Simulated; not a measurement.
{"formula": "LaYAg2Sn2", "space_group": "P3m1", "property": "surface energy and work function", "of": {"face": "(1 0 -1 0)", "terminations": ["Sn (out of AgSn), with LaY at 1.37 Å beneath it as cut", "Ag (out of AgSn), with AgSn at 1.37 Å beneath it as cut"]}, "method": {"name": "r²SCAN on a slab", "program": "dft", "known_error": "In our r²SCAN tests, work functions were 0.2 eV too low on average and up to 0.7 (37 faces of 16 crystals), and five elements' mean surface energies within 21% of measurement; compounds' are untested."}, "notes": ["The surface stress is rough: in our test on one face of a metal, it went from 0.8 to 1.9 N/m with the mesh and the thickness.", "The cut shares one plane's atoms unevenly between the two sides, and a face that ends in a whole plane can have very different values.", "The cut breaks 10.8 Ag–Sn (2.79 to 3.55 Å), 8.1 La–Ag (3.27 to 3.70 Å), 8.1 Y–Ag (3.07 to 3.47 Å), 5.4 La–Sn (3.27 to 3.55 Å) and 5.4 Y–Sn (3.20 to 3.44 Å) bonds per nm², for the two new faces together.", "The slab's two sides differ, so its energy and stress are their means, and any pair of numbers is in the order of the terminations.", "The slab is bare and stoichiometric. A learned potential (PET-OMat) chose its cut and starting positions, from which r²SCAN relaxed it, with its middle held. A reconstruction may have been missed, and no other thickness was tried.", "The values leave out spin–orbit coupling."], "caution": "Some of these results are doubtful; see the notes after them.", "values": {"mean_surface_energy_J_per_m2": 1.27, "work_function_eV": [4.35, 3.98], "mean_tensile_surface_stress_averaged_over_directions_N_per_m": 1.5, "outer_atoms_move_out_from_slab_middle_A": [{"Sn": -0.13}, {"Ag": -0.22}]}, "structure": {"cell": {"a": 4.753, "c": 7.761}, "sites": [["La", "1a", 0, 0, 0], ["Y", "1a", 0, 0, 0.4971], ["Ag", "1b", "1/3", "2/3", 0.3199], ["Ag", "1c", "2/3", "1/3", 0.7715], ["Sn", "1b", "1/3", "2/3", 0.7092], ["Sn", "1c", "2/3", "1/3", 0.229]], "relaxed_in": "r²SCAN", "starting_structure": "a calculated one from the Open Quantum Materials Database", "slab": {"atoms": 24, "thickness_A": 16.5, "surface_cell": {"a": 4.75, "b": 7.76, "gamma": 90.0}}}, "ground_state": {"method": "r²SCAN", "program": "dft", "energy_above_hull_meV_per_atom": 1, "magnetic_order": "none"}, "notes_on_the_results": {"notes": ["Relaxing forms new Ag–Ag bonds of 3.10 Å.", "It moves Ag atoms by up to 1.6 Å, so the values are of a face that has rearranged, and may no longer end as it was cut.", "Another cut of this face gives 1.29 J/m², as the mean of its two sides.", "Another cut of this face gives 1.32 J/m², as the mean of its two sides."]}, "run_times": {"this_property": ["The learned potential PET-OMat, first guess at the structure, which DFT may not use (6 atoms): 13 s on 4 vCPUs (AMD EPYC).", "The learned potential PET-OMat, screening and relaxations of candidate slabs, 3 runs (at most 112 atoms): from 28 s (1 face) to 2.9 min (12 faces) on 16 vCPUs, summing to 4.2 min.", "r²SCAN relaxation in a fixed cell, 7 runs (cell with vacuum): from 21 s (12 atoms, 64 k-points, 5 steps) to 3.5 min (30 atoms, 32 k-points, 5 steps) on 16 vCPUs, summing to 12 min.", "r²SCAN single point, 8 runs: from 40 s (12 atoms, 756 k-points) to 2.6 min (60 atoms, 30 k-points, cell with vacuum) on 16 vCPUs, summing to 12 min.", "r²SCAN single point, 4 runs: from 19 s (6 atoms, 1,296 k-points) to 90 s (6 atoms, 1,380 k-points) on 4 vCPUs (AMD EPYC), summing to 3.7 min.", "Together these used 7.8 vCPU-hours.", "These runs were for 7 cuts of its faces together."]}}